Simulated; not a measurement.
{"formula": "LiBi3S5", "space_group": "C2/m", "property": "refractive index and optical absorption", "method": {"name": "r²SCAN with spin–orbit coupling, by independent particles, with the shift that would give HSE06's gap without the coupling, and without excitons, local fields or phonons", "program": "dft", "known_error": "In our tests it missed 15 measured gaps of compounds of Tl, Pb or Bi by 0.4 eV on average, mostly too low, and eight refractive indices were 4% too high."}, "notes": ["Each transition is smeared by 0.1 eV, which limits how well an onset is placed.", "The remaining notes are on the crystal's structure and ground state.", "Without spin–orbit coupling, the gap in r²SCAN of a compound of Pb, Bi or Po can be far wider than the real one, as it is in PbTe and Bi₂Te₃.", "With spin–orbit coupling a gap in r²SCAN is usually too narrow, so it needn't be nearer the real one than the gap without."], "structure": {"cell": {"a": 13.141, "b": 4.006, "c": 16.744, "beta": 94.5}, "sites": [["Li", "2a", 0, 0, 0], ["Li", "2d", 0, 0.5, 0.5], ["Bi", "4i", 0.0223, 0, 0.2814], ["Bi", "4i", 0.2395, 0, 0.6061], ["Bi", "4i", 0.2816, 0, 0.1054], ["S", "4i", 0.0725, 0, 0.8645], ["S", "4i", 0.1313, 0, 0.4477], ["S", "4i", 0.3447, 0, 0.7547], ["S", "4i", 0.3535, 0, 0.9666], ["S", "4i", 0.3995, 0, 0.3553]], "relaxed_in": "r²SCAN", "starting_structure": "a calculated one from the Open Quantum Materials Database"}, "values": {"refractive_index_at_long_wavelengths": 3.62, "electronic_permittivity": 13.1, "refractive_index_at_589_nm": 4.42, "refractive_index_at_589_nm_by_polarisation": {"perpendicular to the ab plane": 3.96, "along a": 4.41, "along b": 4.87}, "birefringence_at_long_wavelengths": 0.325, "birefringence_at_589_nm": 0.904, "abbe_number": null, "onset_of_direct_absorption_at_1_per_μm_eV": 1.09, "onset_above_band_gap_eV": 0.04, "onset_of_direct_absorption_at_10_per_μm_eV": 1.83, "direct_absorption_at_589_nm_per_μm": 27, "efficiency_of_an_ideal_solar_cell_0.5_μm_thick_by_direct_absorption_percent": 30.6}, "ground_state": {"method": "r²SCAN", "program": "dft", "energy_above_hull_meV_per_atom": 0, "magnetic_order": "none"}, "notes_on_the_results": {"notes": ["Every transition is moved up by 0.25 eV, which without the coupling would make the least direct gap 1.78 eV, as in HSE06. The coupling narrows r²SCAN's least direct gap by 0.72 eV, to 0.81 eV, which the shift makes 1.06 eV. It narrows r²SCAN's band gap by 0.71 eV, and the same change turns the 1.77 eV in HSE06 into 1.06 eV.", "Some polarisation reaches 1 per μm at 1.08 eV, and at 1.17 eV all of them do, a spread of 0.09 eV. The first polarisation lies at 40° from c and the last at 40° from a, 86° apart.", "Up to 8 eV, the mean ε₂, smoothed by 0.1 eV, has a peak of 18 at 3.1 eV.", "Light of 589 nm lies above the direct gap, so the index there is the real part of a complex one, which we haven't tested and which can change fast with the wavelength. The mean index doesn't rise from 656 nm to 486, where it is 4.69 and 4.36, so it has no Abbe number.", "Sunlight (AM1.5G) offers 45.2 mA/cm² above the band gap of 1.06 eV, of which a film 500 nm thick on a mirror, with no reflection at its front, absorbs 43.3. With only the radiative loss of a perfect absorber with that gap, a film's efficiency would be 30.6%.", "Without the coupling, by the same functional and shift, absorption would reach 1 per μm at 1.88 eV, which is 0.11 eV above its band gap of 1.77 eV; the spread between polarisations would be 0.31 eV; at 589 nm the absorption would be 2.7 per μm and the index 4.16; a film's efficiency would be 23.7%."]}, "run_times": {"this_property": ["r²SCAN single point (18 atoms, 24 k-points): 14 s on 4 vCPUs (Intel Xeon).", "HSE06 single point with band energies (18 atoms, 24 k-points, bands at 7 k-points): 36 s on 16 vCPUs (Intel Xeon).", "r²SCAN+SOC single point with band energies (18 atoms, 24 k-points, with a search for the band edges over many further k-points): 45 s on 16 vCPUs (Intel Xeon).", "r²SCAN+SOC single point with independent-particle optics (18 atoms, 90 k-points, 720-point k-mesh for the optics, 318 bands): 19 min on 16 vCPUs (Intel Xeon).", "r²SCAN single point with independent-particle optics (18 atoms, 90 k-points, 720-point k-mesh for the optics, 159 bands): 2.5 min on 16 vCPUs (Intel Xeon).", "r²SCAN single point with independent-particle optics (18 atoms, 48 k-points, 24-point k-mesh for the optics, 159 bands, k·p interpolation between the k-points): 2.2 min on 4 vCPUs (Intel Xeon).", "Together these used 6.4 vCPU-hours."]}}